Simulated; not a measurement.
{"formula": "ZnSnP2", "space_group": "I-42d", "property": "point defect", "of": {"defect": "interstitial P"}, "method": {"name": "HSE06 supercell at one k-point, with the atoms held where r²SCAN left them after a search in PBEsol, and corrected for its size", "program": "VASP 6.6.1, with our DFT code for the band gap and the permittivities, and pydefect 0.10.1 for the correction", "known_error": "This sort of defect wasn't checked systematically, but donors' levels deeper than 0.1 eV were 0.3 eV from measured ones on average, and anion vacancies' 0.5 eV."}, "notes": ["Charges from +3 to −3 were calculated, in a supercell of 48 atoms whose images lie 10.6 Å apart. There, at one mean-value k-point, away from Γ, VASP relaxed 24 defect structures with PBEsol, and then, with r²SCAN, the best at each charge that the defect held. A relaxation stops, often at its first step in the second functional, once it is predicted to gain under 4 meV more in the first or 8 meV in the second, and that gain is counted. One that runs out of steps may have up to 50 meV left. The size correction (after Kumagai and Oba) uses a static permittivity of 12.7 to 13.0 by axis.", "Each charge's spin was chosen in PBEsol, at a k-point that splits degenerate levels, so a higher one may be the true one. Only its likeliest places were calculated, so a lower one may have been missed. Only the nearest neighbours are listed, so longer bonds may be left out.", "The remaining notes are on the crystal's structure and ground state.", "The gap in r²SCAN is typically 20 to 30% too narrow, by our tests."], "values": {"host_band_gap_eV": 1.67, "stable_charges": [1, 0, -1], "transition_levels": [{"charges": "+1/0", "above_valence_band_eV": 0.73, "below_conduction_band_eV": 0.95}, {"charges": "0/-1", "above_valence_band_eV": 1.26, "below_conduction_band_eV": 0.41}]}, "structure": {"cell": {"a": 5.65, "c": 11.325}, "sites": [["Zn", "4a", 0, 0, 0], ["Sn", "4b", 0, 0, 0.5], ["P", "8d", 0.2283, 0.25, 0.125]], "relaxed_in": "r²SCAN", "starting_structure": "a calculated one from the Materials Project"}, "ground_state": {"method": "r²SCAN", "program": "our DFT code", "energy_above_hull_meV_per_atom": 0, "magnetic_order": "none"}, "notes_on_the_results": {"notes": ["VASP then ran HSE06 on seven of the defect's structures and on the perfect cell, with the atoms held. Those are the states that were stable in r²SCAN or might become so, and the hybrid hasn't tested any other charge. The valence-band top is the perfect cell's highest level, moved by r²SCAN's step from its k-point to the true top, and the gap of 1.7 eV is HSE06's by our DFT code. These values leave out spin–orbit coupling, which narrows the ground state's gap by 0.02 eV.", "As the Fermi level rises through the gap, the defect's charge goes from +1 to 0, then −1. (+1/0) lies 0.73 eV above the valence-band top and 0.95 eV below the conduction-band bottom. (0/−1) lies 1.26 eV above the valence-band top and 0.41 eV below the conduction-band bottom.", "Counting from the valence-band top, the study from r²SCAN's energies, in the same gap, has (+1/0) at 0.66 eV; (0/−1) at 1.19 eV.", "At a charge of −1, it has 1 P at 2.17 Å, 1 Sn at 2.39 Å and 1 Zn at 2.62 Å, and one P atom has moved 0.7 Å away from it. At a charge of 0, with one unpaired electron and 46% of the atoms' spin on one P, it has 1 P at 2.11 Å and 1 Sn at 2.41 Å, and one P atom has moved 0.7 Å away from it. At a charge of +1, it has 3 P at 2.13 to 2.48 Å and 1 Zn at 2.48 Å."]}, "run_times": {"this_property": ["Our DFT code, r²SCAN single point (8 atoms, 75 k-points): 4 s on 4 vCPUs (AMD EPYC 9R45).", "Our DFT code, HSE06 single point with band energies (8 atoms, 75 k-points, bands at 2 k-points): 29 s on 16 vCPUs (AMD EPYC).", "Our DFT code, r²SCAN single point with band energies (8 atoms, 5×5×5 k-mesh, bands at 4 k-points): 10 s on 4 vCPUs (AMD EPYC).", "Our DFT code, r²SCAN DFPT Γ-point phonons, permittivity and Born charges with their ground state (8 atoms, 147 k-points, 8×8×8 k-mesh for the density and further k-points of its own for the field's response): 30 s on 16 vCPUs (AMD EPYC).", "pydefect, finite-size charge corrections, 39 runs: 2 to 3 s each on 4 vCPUs, summing to 1.7 min.", "Its runs, timed or not, include those on the perfect crystal, and the semilocal search for the defect's structures."]}}